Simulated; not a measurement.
{"material": "VRh3", "structure_type": "space group Pm-3m", "space_group": "Pm-3m (221)", "method": "Plane-wave PAW DFT, on a perfect, fully ordered crystal. r²SCAN, PBEsol and RPBE each relaxed it at 0 K within its space group, and searched its primitive cell for a lower electronic or magnetic state. Each keeps its own lattice. The main method is r²SCAN, whose lattice and moments any further method takes, with no such search. Spin–orbit coupling is left out unless it's named. Each film or square line is a flawless single crystal at 295 K, with the bulk's bands, and with walls that are assumed to scatter every electron diffusely. Grain boundaries, liners, surface states and confinement are left out, so the narrowest widths only show that model's limit. It's solved in the relaxation-time approximation, in which each state takes the transport time of the nearest patch of the Fermi surface in the bulk's full Boltzmann solution for scattering by phonons. A mean is over 192 evenly spread orientations, as for long grains in series.", "lab_check": "This model passed its lab check on elemental metals' films. With diffuse faces the main method differed from 16 measured rises in resistivity of thin single-crystal films, of 6 elemental metals and nearly all from one laboratory, by 39% on average (12 too low), where our limit for passing is 50%, and gave about half of the one magnet's. It differed from 12 less certain values by a factor of 1.5 on average. An earlier study of this model missed a stricter limit on more films. Lines are unchecked. No compound has a firm check.", "conventional_cell_by_method": {"r²SCAN": {"a_A": 3.7742}, "PBEsol": {"a_A": 3.7554}, "RPBE": {"a_A": 3.8253}}, "primitive_cell_in_r²SCAN": {"vectors_A": [[3.7742, 0.0, 0.0], [0.0, 3.7742, 0.0], [0.0, 0.0, 3.7742]], "fractional_sites": [["V", 0.0, 0.0, 0.0], ["Rh", 0.0, 0.5, 0.5], ["Rh", 0.5, 0.0, 0.5], ["Rh", 0.5, 0.5, 0.0]]}, "largest_difference_from_a_fuller_solution_on_the_Cartesian_axes_at_5_to_20_nm_percent": {"r²SCAN": 0.4, "PBEsol": 0.3, "RPBE": 0.3, "r²SCAN with spin–orbit coupling": 0.4}, "widths_nm": [2, 3, 4, 5, 7, 10, 15, 20, 30, 50], "mean_resistivity_uohm_cm": {"r²SCAN": {"bulk": 10.3, "film": [30.8, 24.7, 21.4, 19.3, 16.9, 14.9, 13.4, 12.6, 11.8, 11.1], "line": [55.3, 40.6, 33.2, 28.6, 23.4, 19.5, 16.3, 14.8, 13.2, 12.0]}, "PBEsol": {"bulk": 10.2, "film": [30.2, 24.2, 21.0, 19.0, 16.6, 14.7, 13.2, 12.4, 11.6, 11.0], "line": [54.1, 39.8, 32.5, 28.1, 23.0, 19.1, 16.1, 14.5, 13.0, 11.8]}, "RPBE": {"bulk": 12.0, "film": [33.1, 26.7, 23.3, 21.2, 18.7, 16.7, 15.1, 14.3, 13.5, 12.8], "line": [57.5, 42.7, 35.1, 30.5, 25.2, 21.2, 18.1, 16.5, 14.9, 13.7]}, "r²SCAN with spin–orbit coupling": {"bulk": 10.5, "film": [31.2, 25.0, 21.7, 19.6, 17.1, 15.2, 13.6, 12.8, 12.0, 11.4], "line": [55.8, 41.1, 33.6, 29.0, 23.7, 19.7, 16.6, 15.0, 13.4, 12.2]}}, "least_and_most_of_the_orientations_tried_in_r²SCAN_uohm_cm": {"film": {"5 nm": [17.5, 20.9], "10 nm": [14.2, 15.6], "20 nm": [12.3, 12.8]}, "line": {"5 nm": [25.3, 31.2], "10 nm": [18.3, 20.5], "20 nm": [14.3, 15.2]}}, "by_top_face_in_r²SCAN_uohm_cm": {"(001), with the current along [100]": {"film": {"5 nm": 20.8, "10 nm": 15.6, "20 nm": 12.8}, "line": {"5 nm": 31.1, "10 nm": 20.5, "20 nm": 15.2}}, "(001), with the current at right angles to [100]": {"film": {"5 nm": 20.8, "10 nm": 15.6, "20 nm": 12.8}, "line": {"5 nm": 31.1, "10 nm": 20.5, "20 nm": 15.2}}, "(110), with the current along [001]": {"film": {"5 nm": 19.2, "10 nm": 15.0, "20 nm": 12.6}, "line": {"5 nm": 30.7, "10 nm": 20.3, "20 nm": 15.0}}, "(110), with the current at right angles to [001]": {"film": {"5 nm": 17.5, "10 nm": 14.2, "20 nm": 12.3}, "line": {"5 nm": 29.1, "10 nm": 19.5, "20 nm": 14.8}}, "(111), with the current along [10-1]": {"film": {"5 nm": 19.3, "10 nm": 14.9, "20 nm": 12.5}, "line": {"5 nm": 29.3, "10 nm": 19.7, "20 nm": 14.8}}, "(111), with the current at right angles to [10-1]": {"film": {"5 nm": 19.3, "10 nm": 14.9, "20 nm": 12.5}, "line": {"5 nm": 27.8, "10 nm": 19.1, "20 nm": 14.6}}}, "mean_resistivity_of_a_10_nm_line": {"range_across_methods_as_percent_of_their_mean": 11.0, "over_copper's_in_the_same_functional": {"r²SCAN": 2.4, "PBEsol": 2.38, "RPBE": 2.44, "r²SCAN with spin–orbit coupling": 2.43}}, "mean_resistivity_of_a_5_nm_line": {"range_across_methods_as_percent_of_their_mean": 8.4, "over_copper's_in_the_same_functional": {"r²SCAN": 1.97, "PBEsol": 1.96, "RPBE": 1.98, "r²SCAN with spin–orbit coupling": 2.0}}, "run_times": ["r²SCAN relaxation of the crystal, with a search for lower electronic states, in the DFT code (4 atoms): 48 s on 32 vCPUs (AMD EPYC 9755).", "PBEsol relaxation of the crystal, with a search for lower electronic states, in the DFT code (4 atoms): 29 s on 32 vCPUs (AMD EPYC 9755).", "RPBE relaxation of the crystal, with a search for lower electronic states, in the DFT code (4 atoms): 28 s on 32 vCPUs (AMD EPYC 9755).", "r²SCAN phonons and phonon-limited resistivity, in the DFT code (4 atoms): 38 s on one H100.", "PBEsol phonons and phonon-limited resistivity, in the DFT code (4 atoms): 32 s on one H100.", "RPBE phonons and phonon-limited resistivity, in the DFT code (4 atoms): 56 s on one H100.", "r²SCAN with spin–orbit coupling phonons and phonon-limited resistivity, in the DFT code (4 atoms): 80 s on one H100."]}